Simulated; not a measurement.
{"formula": "CuInHfS4", "space_group": "Imma", "property": "point defect", "of": {"defect": "Cu vacancy"}, "method": {"name": "DD-RSH-CAM supercell at one k-point, with the atoms held where r²SCAN left them after a search in PBEsol, and corrected for its size", "program": "VASP 6.6.1, with our DFT code for the band gap and the permittivities, and pydefect 0.10.1 for the correction"}, "notes": ["The remaining notes are on the crystal's structure and ground state.", "r²SCAN puts Cu's and Ag's filled d levels too high, so such a compound's gap is typically 0.6 to 1.1 eV too narrow, and can close."], "caution": "Some of these results are doubtful; see the notes after them.", "values": {"host_band_gap_eV": 1.65, "stable_charges": [1, 0, -1], "transition_levels": [{"charges": "+1/0", "above_valence_band_eV": 0.0, "below_conduction_band_eV": 1.65}, {"charges": "0/-1", "above_valence_band_eV": 0.02, "below_conduction_band_eV": 1.63, "kind": "shallow acceptor"}]}, "structure": {"cell": {"a": 7.321, "b": 7.398, "c": 10.643}, "sites": [["Cu", "4e", 0, 0.25, 0.6203], ["In", "4a", 0, 0, 0], ["Hf", "4c", 0.25, 0.25, 0.25], ["S", "8h", 0, 0.0093, 0.2546], ["S", "8i", 0.2469, 0.25, 0.0085]], "relaxed_in": "r²SCAN", "starting_structure": "a calculated one from the Alexandria database"}, "ground_state": {"method": "r²SCAN", "program": "our DFT code", "energy_above_hull_meV_per_atom": 26, "magnetic_order": "none"}, "notes_on_the_results": {"notes": ["Those differ slightly, which adds to the error of any difference between the runs, and can by itself fail a check.", "Charges from +1 to −1 were calculated, in a supercell of 56 atoms whose images lie 10.4 Å apart. There, at one mean-value k-point, away from Γ, VASP relaxed seven defect structures with PBEsol, and then, with r²SCAN, the best at each charge that the defect held. A relaxation stops, often at its first step in the second functional, once it is predicted to gain under 4 meV more in the first or 8 meV in the second, and that gain is counted. One that runs out of steps may have up to 50 meV left. The size correction (after Kumagai and Oba) uses a static permittivity of 16 to 31 by axis, from our DFT code's perturbation theory with r²SCAN. That functional gives this crystal a direct gap of only 0.54 eV, so the permittivity is a rough one, from a coarse k-mesh that avoids the points of high symmetry.", "VASP then ran DD-RSH-CAM on three of the defect's structures and on the perfect cell, with the atoms held. Those are the states that were stable in r²SCAN or might become so, and the hybrid hasn't tested any other charge. The valence-band top is the perfect cell's highest level, moved by r²SCAN's step from its k-point to the true top, and the gap of 1.7 eV is DD-RSH-CAM's by our DFT code. These values leave out spin–orbit coupling, which hardly changes the ground state's gap. DD-RSH-CAM's share of exact exchange falls from 100% at short range to 11% at long range, which is the inverse of the crystal's electronic permittivity, and is half way between at 0.4 Å. Where a band edge is made of d levels whose shell isn't full, DD-RSH-CAM's gap can be far too wide: by 1 to 3 eV in the monoxides from MnO to NiO (Liu et al., 2020, J. Phys.: Condens. Matter 32, 015502). In our tests it is 0.7 eV too wide in TiO₂, whose shell is empty, and in LiCoO₂, whose cobalt has no moment, it is 6.5 eV where HSE06 gives 4.2. In our tests DD-RSH-CAM gives Cu₂O its measured gap, but makes those of CuCl, CuBr and CuI 0.5 to 0.8 eV too wide.", "As the Fermi level rises through the gap, the defect's charge goes from +1 to 0, then −1. (+1/0) lies 0.00 eV above the valence-band top and 1.65 eV below the conduction-band bottom. (0/−1) is shallow: no deeper state of its hole was found, and a hydrogen-like model with a calculated band mass of 0.61 free-electron masses binds it by roughly 0.018 eV.", "Counting from the valence-band top, the study from r²SCAN's energies, in HSE06's gap of 1.3 eV, has (0/−1) shallow, about 0.018 eV from the valence-band top by a hydrogen-like model.", "At a charge of −1, its 4 nearest S (at first 2.31 to 2.34 Å away) move about 0.05 Å outwards. At a charge of +1, its 4 nearest S (at first 2.31 to 2.34 Å away) move by up to 0.1 Å outwards and 0.5 Å inwards, and two S have formed a bond of 2.12 Å.", "In DD-RSH-CAM some of the charge is in a band at a charge of 0, so that state is left out.", "At a charge of +1, DD-RSH-CAM leaves a force of 1.0 eV/Å, net of any in the perfect cell, on an atom, so that state might gain up to some tenths of an eV by relaxing.", "These further numbers aren't settled. A state at a charge of 0 isn't counted, since some of the charge is in a band. If it is counted, then by DD-RSH-CAM's own states, at +1, 0 and −1, (0/−1) lies 0.14 eV above the valence-band top. The energy of so spread a hole depends on the cell. At its one k-point, the perfect crystal's highest filled level lies 0.15 eV below the valence-band top, and the hole gains up to 0.19 eV by exchange with itself.", "A shallow level's depth isn't the hybrid's own, since the model takes its mass and permittivity from the study in r²SCAN. The level (+1/0) lies so near the valence-band top that the charge +1 may not be stable."], "on_the_method": {"known_error": "This sort of defect wasn't checked systematically, but donors' levels deeper than 0.1 eV were 0.4 eV from measured ones on average, and anion vacancies' 0.2 eV."}}, "run_times": {"this_property": ["Our DFT code, r²SCAN DFPT permittivity and Born charges with their ground state (14 atoms, 5×5×5 k-mesh, 7×7×7 k-mesh for the density and further k-points of its own for the field's response): 2.4 min on 16 vCPUs (Intel Xeon).", "Our DFT code, RPA@r²SCAN dielectric matrix at one q-point with its ground state (14 atoms, 4 k-points, 1,202 empty bands, 150 eV screening cutoff): 67 s on 16 vCPUs (Intel Xeon).", "Our DFT code, DD-RSH-CAM single point (14 atoms, 4×4×4 k-mesh): 2.6 min on 16 vCPUs (Intel Xeon).", "Our DFT code, r²SCAN single point (14 atoms, 45 k-points): 16 s on 4 vCPUs (Intel Xeon).", "Our DFT code, HSE06 single point (14 atoms, 4×4×4 k-mesh): 1.7 min on 16 vCPUs (Intel Xeon).", "Our DFT code, r²SCAN single point with band energies (14 atoms, 4×4×4 k-mesh, bands at 4 k-points): 14 s on 4 vCPUs (Intel Xeon).", "Our DFT code, r²SCAN DFPT permittivity and Born charges with their ground state (14 atoms, 3×3×3 k-mesh): 4.8 min on 16 vCPUs (Intel Xeon).", "Our DFT code, r²SCAN DFPT Γ-point phonons with their ground state (14 atoms, 3×3×3 k-mesh): 13 min on 16 vCPUs (Intel Xeon).", "pydefect, finite-size charge corrections, 8 runs: 2 to 3 s each on 4 vCPUs, summing to 19 s.", "Its runs, timed or not, include those on the perfect crystal, and the semilocal search for the defect's structures."]}}